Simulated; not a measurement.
{"material": "LaNi₅ on ZnO(0001)", "family": "contacts to zinc oxide and gallium oxide", "design": {"semiconductor": "ZnO", "face": "(0001)", "contact": "LaNi5"}, "name": "LaNi₅ on ZnO(0001)", "semiconductor": "ZnO", "semiconductor_face": "(0001)", "contact": "LaNi5", "contact_structure": "relaxed from COD 1000025", "contact_space_group": "P6/mmm", "spin": "collinear, started from parallel moments", "terminating_element": null, "segregated_element": null, "method": "Periodic cells of alternating semiconductor and contact, each with two interfaces and its own orientation of the contact, which takes the strain. The learned potential PET-MAD chose each cell's endings and arrangement. Our DFT code then relaxed all but the semiconductor's middle in r²SCAN (PAW, 480 eV). A barrier joins r²SCAN's Fermi level to the bulk's HSE06 band edges through the electrostatic potential in that middle, with spin–orbit coupling in the valence edge. It is the named face's, and the interface energy is the mean of that face's and the opposite one's. The interface energy is against the bulk semiconductor and the strained contact, whose strain energy is r²SCAN's, at the chemical potentials given, which are in the middle of any range that is left free, and against the pure element for any added atoms. What any stress in that crystal adds to their difference is taken out. The comparison with measurements doesn't test that strain energy. The interface energy with no reservoir has each cell at the potentials that favour it least, of those that the two crystals allow. A relaxation has settled once its forces are under 0.12 eV/Å and the next step promises under 0.03 eV, or once they are under 0.35 eV/Å and two steps have gained under 0.03 eV.", "check_against_measurements": {"summary": "This method failed its comparison with measurements on such contacts. Against published electron barriers of 28 contacts on ZnO and β-Ga₂O₃, it was 0.57 eV off (root mean square), and 0.28 eV too low on average. The difference between two contacts was 0.75 eV off, which is worse than the 0.25 eV of predicting none, as it makes barriers vary with the metal far more than measured ones do. Compounds and interface energies are unchecked. That comparison came before the search was made to favour stoichiometric faces, and a rerun of most of its cases was still worse than predicting none. The calculated gaps of ZnO and β-Ga₂O₃ are only 2.50 and 4.19 eV, against a measured 3.35 (as quoted in Allen's thesis, University of Canterbury, 2008) and 4.88 (as quoted by Mock et al., Physical Review B 96, 245205, 2017), so hole barriers are probably too low. So these values are this method's, and aren't known to be a real contact's.", "properties": {}}, "notes": ["on this polar face the barrier is rough, as the potential's slope in the semiconductor's middle is followed in a straight line to the face", "every interface is clean and at 0 K; the search lets the outer 3 to 4 Å of each crystal mix, which for a reactive metal can take up most or all of the contact, as that may be only 11 Å thick", "the search is short and can miss the lowest arrangement, and the barriers have no image lowering or band bending", "the k-mesh is shifted to leave out the zone's centre, so states at a band's very edge aren't sampled; a negative barrier means that the Fermi level lies in the band, and its size is rough", "VASP supplied the band edges' small steps from the k-mesh to the true extrema, and the spin–orbit shift", "in choosing the cells, any more or less O than a stoichiometric face has was priced at whichever end of the semiconductor's range of chemical potentials favours it least", "the search could add or remove outer atoms, so the element that meets the contact needn't be the one that usually ends this face"], "caution": "Some of these results are doubtful; see the notes after them.", "electron_barrier_eV": -1.12, "hole_barrier_eV": 3.62, "hse06_band_gap_eV": 2.5, "interface_energy_J_per_m2": -0.07, "interface_energy_with_no_reservoir_J_per_m2": 0.49, "values_are": "means over the cells", "cells_without_a_result": 0, "barrier_standard_error_eV": 0.27, "barrier_standard_error_is": "from the 0.27 eV by which such a contact's cells usually scatter", "chemical_potentials_against_the_elements_eV": {"Zn": -1.64, "O": -1.64, "La": -0.71, "Ni": -0.14}, "cells": [{"contact_face": "(0001)", "contact_strains_percent": [-0.2, -0.2], "area_angstrom2": 63.6, "formula": "La13Ni45O64Zn63", "electron_barrier_eV": -1.12, "hole_barrier_eV": 3.62, "interface_energy_J_per_m2": -0.07, "rough_electron_barrier_at_the_opposite_face_eV": null, "depth_of_the_deepest_atom_whose_bonding_differs_from_the_bulks_angstrom": 5.4, "k_mesh": [4, 4, 1], "largest_force_eV_per_angstrom": 0.078, "relaxation_settled": true, "thickest_mixed_layer_angstrom": 3.1, "contact_atoms": 58, "contact_atoms_over_3.6_angstrom_from_the_semiconductors": 34, "structure_from_the_learned_potential": {"lattice_angstrom": [[-1.619, 8.415, 0.0], [-6.478, -5.61, 0.0], [-1.355, -3.909, 38.374]], "species": ["Ni", "Ni", "Ni", "Ni", "Ni", "Ni", "Ni", "Ni", "Ni", "O", "La", "La", "La", "Ni", "Ni", "Ni", "O", "O", "O", "O", "O", "O", "O", "Zn", "Zn", "Zn", "Zn", "Zn", "Zn", "Zn", "O", "O", "O", "O", "O", "O", "O", "Zn", "Zn", "Zn", "Zn", "Zn", "Zn", "Zn", "O", "O", "O", "O", "O", "O", "O", "Zn", "Zn", "Zn", "Zn", "Zn", "Zn", "Zn", "O", "O", "O", "O", "O", "O", "O", "Zn", "Zn", "Zn", "Zn", "Zn", "Zn", "Zn", "O", "O", "O", "O", "O", "O", "O", "Zn", "Zn", "Zn", "Zn", "Zn", "Zn", "Zn", "O", "O", "O", "O", "O", "O", "O", "Zn", "Zn", "Zn", "Zn", "Zn", "Zn", "Zn", "O", "O", "O", "O", "O", "O", "O", "Zn", "Zn", "Zn", "Zn", "Zn", "Zn", "Zn", "Zn", "Zn", "Zn", "Zn", "O", "O", "O", "O", "O", "O", "Zn", "O", "Zn", "Zn", "Zn", "O", "O", "Zn", "La", "O", "O", "O", "O", "Zn", "Zn", "La", "O", "La", "Zn", "Ni", "La", "Zn", "Zn", "Ni", "Ni", "Ni", "Ni", "Ni", "Ni", "Ni", "Ni", "Ni", "Ni", "Ni", "La", "La", "La", "Ni", "Ni", "Ni", "Ni", "Ni", "Ni", "Ni", "Ni", "Ni", "Ni", "Ni", "Ni", "Ni", "Ni", "Ni", "La", "La", "La", "Ni", "Ni", "Ni", "Ni", "Ni", "Ni"], "cartesian_positions_angstrom": [[-7.055, 0.759, -14.816], [-2.985, 5.926, -14.77], [-2.936, -0.612, -14.684], [-2.137, 1.725, -14.681], [-3.782, -2.867, -14.651], [-6.236, -3.371, -14.661], [-1.375, 4.077, -14.652], [-4.51, 1.32, -14.619], [-6.184, 3.26, -14.591], [-6.04, 1.681, -13.506], [-0.321, -0.363, -12.932], [-5.515, -0.724, -12.811], [-3.76, 3.805, -12.709], [-2.933, 0.696, -12.715], [-1.116, 2.536, -12.717], [-5.027, -3.465, -12.677], [-3.265, 5.541, -10.915], [-3.281, -0.017, -10.916], [-4.854, -2.729, -10.87], [-1.659, 2.877, -10.882], [-4.799, 2.893, -10.742], [-6.389, -0.006, -10.726], [-1.642, 8.311, -10.638], [-6.498, -3.752, -10.244], [-1.602, 4.749, -10.154], [-3.222, 1.838, -10.137], [-6.38, 1.889, -10.135], [-1.717, -1.044, -10.128], [-4.91, 4.758, -10.032], [-4.794, -0.933, -9.936], [-6.479, -3.727, -8.258], [-1.62, 4.689, -8.193], [-3.222, 1.854, -8.186], [-1.648, -0.954, -8.182], [-6.453, 1.873, -8.164], [-4.871, 4.692, -8.111], [-4.845, -0.94, -8.048], [-0.003, 0.006, -7.583], [-1.603, 2.813, -7.543], [-4.839, 2.796, -7.506], [-6.502, 0.022, -7.489], [-3.228, 5.605, -7.483], [-4.902, -2.84, -7.463], [-3.207, 0.016, -7.453], [-4.87, -2.81, -5.518], [-6.483, 0.007, -5.534], [-3.23, 0.006, -5.511], [-4.854, 2.807, -5.546], [-0.002, 0.004, -5.6], [-1.617, 2.806, -5.577], [-3.234, 5.61, -5.532], [-6.494, -3.755, -4.899], [-1.616, 4.665, -4.896], [-4.862, -0.932, -4.897], [-6.486, 1.883, -4.906], [-1.6, -0.933, -4.897], [-3.234, 1.883, -4.895], [-4.859, 4.674, -4.896], [-6.478, -3.74, -2.929], [-1.619, 4.675, -2.929], [-4.858, -0.935, -2.929], [-6.478, 1.87, -2.929], [-1.619, -0.935, -2.929], [-3.239, 1.87, -2.929], [-4.858, 4.675, -2.929], [-4.858, -2.805, -2.296], [-6.478, 0.0, -2.296], [-3.239, 0.0, -2.296], [-4.858, 2.805, -2.296], [0.0, 0.0, -2.296], [-1.619, 2.805, -2.296], [-3.239, 5.61, -2.296], [-4.858, -2.805, -0.316], [-6.478, 0.0, -0.316], [-3.239, 0.0, -0.316], [-4.858, 2.805, -0.316], [0.0, 0.0, -0.316], [-1.619, 2.805, -0.316], [-3.239, 5.61, -0.316], [-6.478, -3.74, 0.316], [-1.619, 4.675, 0.316], [-4.858, -0.935, 0.316], [-6.478, 1.87, 0.316], [-1.619, -0.935, 0.316], [-3.239, 1.87, 0.316], [-4.858, 4.675, 0.316], [-6.478, -3.74, 2.296], [-1.619, 4.675, 2.296], [-4.858, -0.935, 2.296], [-6.478, 1.87, 2.296], [-1.619, -0.935, 2.296], [-3.239, 1.87, 2.296], [-4.858, 4.675, 2.296], [-4.858, -2.805, 2.929], [-6.478, 0.0, 2.929], [-3.239, 0.0, 2.929], [-4.858, 2.805, 2.929], [0.0, 0.0, 2.929], [-1.619, 2.805, 2.929], [-3.239, 5.61, 2.929], [-4.908, -2.798, 4.973], [-6.498, -0.006, 5.043], [-3.229, -0.03, 4.865], [-4.863, 2.824, 4.872], [0.024, 0.061, 4.926], [-1.627, 2.757, 4.944], [-3.226, 5.61, 5.0], [-6.51, -3.736, 5.707], [-1.64, 4.595, 5.424], [-4.828, -0.93, 5.372], [-6.479, 1.935, 5.525], [-1.58, -0.873, 5.471], [-3.283, 1.851, 5.706], [-4.908, 4.665, 5.49], [-3.232, 5.688, 7.719], [-6.375, 0.036, 7.838], [-4.552, 2.656, 7.72], [-3.191, 0.418, 7.687], [-6.403, -3.752, 7.724], [-1.646, -0.828, 7.472], [-6.42, 1.925, 7.531], [-4.811, 4.622, 7.509], [-1.587, 4.724, 8.16], [-4.704, -0.81, 8.254], [-4.729, -2.9, 8.398], [-3.269, 1.969, 9.053], [-1.582, 8.337, 8.325], [-1.448, 2.708, 8.642], [-4.323, -0.626, 10.27], [-1.785, 7.562, 10.081], [-4.358, -2.638, 10.29], [-3.235, 2.252, 10.942], [-1.726, 5.307, 10.769], [-1.082, 2.612, 10.64], [-5.983, -0.433, 11.396], [-3.569, 3.97, 11.637], [-3.269, 0.425, 11.601], [-5.968, -2.435, 11.677], [-5.384, 4.678, 11.77], [-0.9, 0.358, 11.835], [-2.771, 6.473, 12.535], [-4.748, -0.076, 13.525], [-6.251, 2.867, 13.769], [-4.757, -3.142, 13.858], [-3.472, 4.213, 14.082], [-1.383, 6.569, 13.94], [-0.576, 3.06, 13.932], [-2.376, -1.467, 13.936], [-0.311, 0.673, 14.914], [-2.64, 0.19, 15.715], [-1.046, 4.839, 15.705], [-4.317, 2.045, 15.746], [-1.863, 2.439, 15.813], [-6.72, 1.64, 15.838], [-3.558, -2.132, 15.797], [-5.944, 3.947, 15.882], [-2.693, 6.782, 15.939], [-5.918, -2.671, 15.948], [-0.266, 0.652, 17.843], [-3.505, 4.399, 17.831], [-5.139, -0.282, 17.744], [-5.622, 2.506, 17.789], [-0.878, 3.514, 17.784], [-2.518, -1.199, 17.785], [-1.308, 6.198, 17.779], [-3.003, 1.576, 17.749], [-4.514, -3.062, 17.836], [-6.75, 1.587, 19.744], [-1.896, 2.523, 19.763], [-3.504, -2.143, 19.79], [-2.7, 6.732, 19.742], [-4.322, 2.049, 19.76], [-5.94, -2.605, 19.737], [-5.935, 3.922, 19.764], [-1.081, 4.873, 19.772], [-2.705, 0.188, 19.73], [-0.269, 0.674, 21.701], [-3.501, 4.382, 21.668], [-5.135, -0.284, 21.711], [-5.716, 2.52, 21.718], [-0.744, 3.516, 21.718], [-2.409, -1.192, 21.723], [-1.349, 6.284, 21.756], [-2.978, 1.508, 21.706], [-4.605, -3.086, 21.744]]}, "structure_relaxed_in_r2scan": {"lattice_angstrom": [[-1.619, 8.415, 0.0], [-6.478, -5.61, 0.0], [-1.338, -3.899, 38.445]], "species": ["Ni", "Ni", "Ni", "Ni", "Ni", "Ni", "Ni", "Ni", "Ni", "O", "La", "La", "La", "Ni", "Ni", "Ni", "O", "O", "O", "O", "O", "O", "O", "Zn", "Zn", "Zn", "Zn", "Zn", "Zn", "Zn", "O", "O", "O", "O", "O", "O", "O", "Zn", "Zn", "Zn", "Zn", "Zn", "Zn", "Zn", "O", "O", "O", "O", "O", "O", "O", "Zn", "Zn", "Zn", "Zn", "Zn", "Zn", "Zn", "O", "O", "O", "O", "O", "O", "O", "Zn", "Zn", "Zn", "Zn", "Zn", "Zn", "Zn", "O", "O", "O", "O", "O", "O", "O", "Zn", "Zn", "Zn", "Zn", "Zn", "Zn", "Zn", "O", "O", "O", "O", "O", "O", "O", "Zn", "Zn", "Zn", "Zn", "Zn", "Zn", "Zn", "O", "O", "O", "O", "O", "O", "O", "Zn", "Zn", "Zn", "Zn", "Zn", "Zn", "Zn", "Zn", "Zn", "Zn", "Zn", "O", "O", "O", "O", "O", "O", "Zn", "O", "Zn", "Zn", "Zn", "O", "O", "Zn", "La", "O", "O", "O", "O", "Zn", "Zn", "La", "O", "La", "Zn", "Ni", "La", "Zn", "Zn", "Ni", "Ni", "Ni", "Ni", "Ni", "Ni", "Ni", "Ni", "Ni", "Ni", "Ni", "La", "La", "La", "Ni", "Ni", "Ni", "Ni", "Ni", "Ni", "Ni", "Ni", "Ni", "Ni", "Ni", "Ni", "Ni", "Ni", "Ni", "La", "La", "La", "Ni", "Ni", "Ni", "Ni", "Ni", "Ni"], "cartesian_positions_angstrom": [[-7.076, 0.747, -14.842], [-2.999, 5.93, -14.819], [-2.968, -0.614, -14.711], [-2.167, 1.748, -14.688], [-3.794, -2.876, -14.694], [-6.251, -3.383, -14.676], [-1.384, 4.07, -14.695], [-4.528, 1.318, -14.648], [-6.205, 3.249, -14.617], [-6.081, 1.658, -13.484], [-0.368, -0.385, -12.941], [-5.542, -0.741, -12.82], [-3.774, 3.866, -12.717], [-3.006, 0.7, -12.722], [-1.135, 2.562, -12.729], [-5.015, -3.478, -12.693], [-3.254, 5.551, -10.886], [-3.249, 0.002, -10.891], [-4.84, -2.753, -10.86], [-1.629, 2.864, -10.86], [-4.79, 2.909, -10.73], [-6.377, -0.019, -10.711], [-1.644, 8.31, -10.652], [-6.482, -3.755, -10.248], [-1.591, 4.738, -10.158], [-3.211, 1.858, -10.145], [-6.373, 1.888, -10.16], [-1.706, -1.036, -10.108], [-4.896, 4.761, -10.017], [-4.773, -0.94, -9.954], [-6.47, -3.73, -8.253], [-1.616, 4.686, -8.186], [-3.216, 1.856, -8.184], [-1.64, -0.953, -8.162], [-6.449, 1.874, -8.174], [-4.863, 4.692, -8.094], [-4.836, -0.941, -8.057], [0.009, 0.006, -7.585], [-1.596, 2.81, -7.549], [-4.835, 2.792, -7.514], [-6.492, 0.022, -7.505], [-3.218, 5.604, -7.478], [-4.896, -2.836, -7.464], [-3.205, 0.019, -7.456], [-4.869, -2.81, -5.513], [-6.48, 0.007, -5.538], [-3.229, 0.006, -5.507], [-4.852, 2.805, -5.545], [0.002, 0.004, -5.594], [-1.614, 2.806, -5.574], [-3.232, 5.609, -5.522], [-6.492, -3.754, -4.901], [-1.61, 4.666, -4.9], [-4.861, -0.93, -4.9], [-6.483, 1.882, -4.91], [-1.598, -0.931, -4.9], [-3.231, 1.885, -4.898], [-4.857, 4.674, -4.9], [-6.478, -3.74, -2.929], [-1.619, 4.675, -2.929], [-4.858, -0.935, -2.929], [-6.478, 1.87, -2.929], [-1.619, -0.935, -2.929], [-3.239, 1.87, -2.929], [-4.858, 4.675, -2.929], [-4.858, -2.805, -2.296], [-6.478, 0.0, -2.296], [-3.239, 0.0, -2.296], [-4.858, 2.805, -2.296], [0.0, 0.0, -2.296], [-1.619, 2.805, -2.296], [-3.239, 5.61, -2.296], [-4.858, -2.805, -0.316], [-6.478, 0.0, -0.316], [-3.239, 0.0, -0.316], [-4.858, 2.805, -0.316], [0.0, 0.0, -0.316], [-1.619, 2.805, -0.316], [-3.239, 5.61, -0.316], [-6.478, -3.74, 0.316], [-1.619, 4.675, 0.316], [-4.858, -0.935, 0.316], [-6.478, 1.87, 0.316], [-1.619, -0.935, 0.316], [-3.239, 1.87, 0.316], [-4.858, 4.675, 0.316], [-6.478, -3.74, 2.296], [-1.619, 4.675, 2.296], [-4.858, -0.935, 2.296], [-6.478, 1.87, 2.296], [-1.619, -0.935, 2.296], [-3.239, 1.87, 2.296], [-4.858, 4.675, 2.296], [-4.858, -2.805, 2.929], [-6.478, 0.0, 2.929], [-3.239, 0.0, 2.929], [-4.858, 2.805, 2.929], [0.0, 0.0, 2.929], [-1.619, 2.805, 2.929], [-3.239, 5.61, 2.929], [-4.91, -2.801, 4.971], [-6.489, -0.0, 5.016], [-3.233, -0.032, 4.863], [-4.859, 2.824, 4.876], [0.024, 0.063, 4.925], [-1.637, 2.752, 4.947], [-3.227, 5.618, 4.986], [-6.511, -3.733, 5.717], [-1.631, 4.605, 5.363], [-4.83, -0.935, 5.389], [-6.478, 1.934, 5.528], [-1.58, -0.87, 5.484], [-3.282, 1.845, 5.677], [-4.901, 4.674, 5.497], [-3.223, 5.685, 7.772], [-6.388, 0.019, 7.888], [-4.556, 2.657, 7.726], [-3.2, 0.414, 7.679], [-6.408, -3.764, 7.73], [-1.644, -0.839, 7.481], [-6.408, 1.906, 7.529], [-4.793, 4.615, 7.511], [-1.592, 4.739, 8.274], [-4.696, -0.824, 8.228], [-4.732, -2.913, 8.387], [-3.252, 1.978, 9.024], [-1.574, 8.326, 8.326], [-1.425, 2.722, 8.676], [-4.288, -0.686, 10.258], [-1.776, 7.517, 10.054], [-4.328, -2.687, 10.262], [-3.224, 2.244, 10.937], [-1.702, 5.278, 10.851], [-1.089, 2.606, 10.647], [-5.94, -0.468, 11.341], [-3.586, 3.933, 11.674], [-3.265, 0.403, 11.548], [-5.945, -2.455, 11.691], [-5.434, 4.591, 11.763], [-0.885, 0.358, 11.776], [-2.768, 6.463, 12.59], [-4.742, -0.093, 13.499], [-6.245, 2.826, 13.776], [-4.875, -3.23, 13.83], [-3.521, 4.322, 14.094], [-1.327, 6.534, 13.957], [-0.626, 3.165, 13.928], [-2.202, -1.199, 14.007], [-0.368, 0.671, 14.86], [-2.664, 0.217, 15.801], [-1.048, 4.845, 15.754], [-4.325, 2.054, 15.824], [-1.885, 2.455, 15.821], [-6.727, 1.65, 15.864], [-3.541, -2.135, 15.766], [-5.957, 3.95, 15.881], [-2.678, 6.778, 15.976], [-5.937, -2.671, 15.928], [-0.268, 0.655, 17.848], [-3.508, 4.408, 17.85], [-5.14, -0.281, 17.722], [-5.659, 2.524, 17.822], [-0.854, 3.485, 17.807], [-2.525, -1.213, 17.8], [-1.298, 6.222, 17.81], [-2.98, 1.605, 17.795], [-4.534, -3.053, 17.835], [-6.75, 1.584, 19.774], [-1.894, 2.532, 19.794], [-3.514, -2.143, 19.805], [-2.706, 6.73, 19.764], [-4.323, 2.054, 19.779], [-5.939, -2.603, 19.77], [-5.934, 3.936, 19.779], [-1.085, 4.87, 19.789], [-2.717, 0.183, 19.744], [-0.274, 0.659, 21.708], [-3.511, 4.401, 21.711], [-5.134, -0.276, 21.723], [-5.714, 2.544, 21.751], [-0.755, 3.516, 21.76], [-2.42, -1.198, 21.759], [-1.351, 6.263, 21.788], [-2.968, 1.516, 21.732], [-4.606, -3.084, 21.786]]}}], "notes_on_the_results": {"why_null": "Values of rough_electron_barrier_at_the_opposite_face_eV that aren't known to be sound are left out.", "notes": ["in cell 1 one or more of the contact's atoms have at least four O neighbours, as in their oxide, which the mixed layer's thickness can miss; the barrier is that of this reacted interface", "at electron barriers under 0.37 eV the Fermi level is inside r²SCAN's own conduction band, whose electrons may hold the barrier up", "in its cell the two crystals have mixed, so the interface isn't abrupt: the barrier there is that of the mixed layer found, and not of the contact's own crystal and face, and the interface energy includes the heat of that reaction, as far as this thin cell and short search let it go", "the search could add or remove atoms at the chemical potentials given, as if from a reservoir, and the interface energy includes what that gained; had the two crystals been their only source, with pure elements left over, the same cells would give 0.49 J/m², or less if those elements reacted in turn", "the learned potential has no spin; in r²SCAN the moments were started parallel, and some may have turned over; no other start was tried, though another order may lie lower, and the real crystal may be antiferromagnetic or nonmagnetic"]}, "run_times": ["structure search with the learned potential PET-MAD (185 atoms): 1,106 s on 16 vCPUs (AMD EPYC).", "r²SCAN relaxation in our DFT code (185 atoms): 1,503 s on 16 vCPUs (Intel Xeon).", "r²SCAN single point in our DFT code (185 atoms): 4,493 s on 60 vCPUs (Intel Xeon).", "r²SCAN relaxation of the bulk contact, strained and unstrained, in our DFT code (6 atoms): 374 s on 4 vCPUs (Intel Xeon)."]}